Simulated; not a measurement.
{"formula": "Ca2GaIrO6", "space_group": "P2_1/c", "property": "band gap and magnetic moments under pressure", "method": {"name": "r²SCAN, from cells of slightly less and more volume with the shape and atoms relaxed, at 0 K", "program": "The DFT code (and the DFT code for the ground state's spin–orbit coupling)", "known_error": "In our tests of r²SCAN on nine mostly stiff crystals without moments, the gap's dE/d ln V was on average 1.0 eV from the measured one and its dE/dP 7 meV per GPa, though a soft crystal's error per GPa can be many times that, and those tests say nothing of a magnet's slopes."}, "notes": ["The slopes leave out spin–orbit coupling, which can change them.", "The remaining notes are on the crystal's structure and ground state.", "The magnetic orders were compared without spin–orbit coupling, which is strong on Ir, and can change which is lowest.", "r²SCAN can choose the wrong magnetic order, or give one to a crystal that really has none."], "caution": "The crystal's structure or ground state is in some doubt; see the notes after the results.", "values": {"gap_slope_with_pressure_meV_per_GPa": -6.6, "gap_slope_with_log_volume_eV": 1.2, "least_direct_gap_slope_with_log_volume_eV": 1.11, "log_moment_slope_with_log_volume": 0.26, "hydrostatic_bulk_modulus_GPa": 181}, "structure": {"cell": {"a": 5.357, "b": 5.471, "c": 9.36, "beta": 125.3}, "sites": [["Ca", "4e", 0.2593, 0.0529, 0.7476], ["Ga", "2a", 0, 0, 0], ["Ir", "2d", 0.5, 0, 0.5], ["O", "4e", 0.1578, 0.0234, 0.247], ["O", "4e", 0.2498, 0.7072, 0.0489], ["O", "4e", 0.3481, 0.21, 0.0431]], "relaxed_in": "r²SCAN", "starting_structure": "a calculated one from the Alexandria database"}, "ground_state": {"method": "r²SCAN", "program": "The DFT code, and the DFT code for spin–orbit coupling, in r²SCAN's locally collinear form", "energy_above_hull_meV_per_atom": 29, "band_gap_eV": 0.26, "band_gap_with_spin_orbit_eV": 0.29, "magnetic_order": "antiferromagnetic"}, "notes_on_the_results": {"notes": ["With 1% less and more volume (steps of 0.01 in ln V), and the shape and atoms relaxed, in the same magnetic order, the pressure changes by +1.85 and −1.77 GPa, which is a bulk modulus of 181 GPa. Each 1% of volume changes a by 0.36%, b by 0.32% and c by 0.31%, and the angles too.", "The r²SCAN gap changes by −12 meV when squeezed and by +12 meV when stretched, so dE/d ln V is 1.20 eV and dE/dP is −6.6 meV per GPa.", "The least direct gap changes by −11 meV when squeezed and by +11 meV when stretched, so its dE/d ln V is 1.11 eV and its dE/dP is −6.1 meV per GPa.", "The integral of the spin density's size, which is 0.19 μB per atom, changes by −0.26% when squeezed and by +0.26% when stretched, so d ln m/d ln V is 0.26.", "The remaining notes are on the crystal's structure and ground state.", "Without a U, the gap in r²SCAN of a compound with moments on an open d shell can be several times too narrow.", "By the formula's charges, its Ir has four 5d electrons, and in an octahedron spin–orbit coupling usually leaves such an ion with no moment (J = 0). So the real crystal may well have no moments on Ir, and no order of them. In our tests K₂OsBr₆ and Ba₂YIrO₆ kept their moments even with the coupling, though both are really non-magnetic (Warzanowski et al., doi:10.1103/PhysRevB.108.125120, 2023; and Hammerath et al., arXiv:1707.06027, 2017).", "The two runs' gaps are 0.29 eV with the coupling and 0.27 eV without it. The gap with the coupling is given as it stands, so its difference from the ground state's own gap includes the change of PAW data. With the coupling, single spins ended up to 34° from their starting order and axis, so its changes include that.", "With spin–orbit coupling, Ir's spin density can point many ways within each atom, and r²SCAN has no unique form for that. The run with it takes the locally collinear form, which follows the spin's direction at each point. The gap and Ir's spin can depend strongly on that choice, and on the code. The projected form, which is the DFT code's default and takes only the spin along one axis, tends to give narrower gaps, and the multicollinear form wider ones. None is known to be the most accurate."]}, "run_times": {"this_property": ["r²SCAN relaxation in a fixed cell, 7 runs (40 atoms, 96 k-points, spin-polarised): from 68 s (1 step) to 3.1 min (6 steps) on 16 vCPUs, summing to 14 min.", "r²SCAN single point with band energies, 3 runs (40 atoms, 96 k-points, spin-polarised): from 2.2 min (bands at 88 k-points) to 3.4 min (bands at 110 k-points) on 16 vCPUs (AMD EPYC), summing to 8.2 min.", "Together these used 5.8 vCPU-hours."]}}